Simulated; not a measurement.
{"formula": "LiY4Se5", "space_group": "I4/m", "property": "Bader charges", "method": {"name": "r²SCAN, with Bader's analysis of the density", "program": "our DFT code", "known_error": "In our tests on over 100 crystals, our DFT code's and VASP's mean charges of an element differed by 0.01 e in the median, and by about 0.3 e at most, in perchlorates, where our DFT code's match a calculation with all the electrons."}, "notes": ["Sites are numbered by element in the order of the structure's list, and are given only where an element's atoms differ by 0.05 e or more.", "A Bader charge is not an oxidation state: in a salt it's usually smaller, and in an alloy it also counts how the atoms share the space.", "Our own script averages the atoms' charges, and gives any maximum of the density on a bond between two like atoms of a non-metal or metalloid to those atoms.", "Electrons between the atoms, as in an electride, count as an atom's unless the density has a maximum there."], "structure": {"cell": {"a": 9.051, "c": 5.723}, "sites": [["Li", "2a", 0, 0, 0], ["Y", "8h", 0.1991, 0.3991, 0], ["Se", "2b", 0, 0, 0.5], ["Se", "8h", 0.0964, 0.7071, 0]], "relaxed_in": "r²SCAN", "starting_structure": "a calculated one from the Alexandria database"}, "values": {"mean_charges_e": {"Li": 0.91, "Y": 1.75, "Se": -1.58}, "charges_of_unlike_sites_e": {"Se1": -1.53, "Se2": -1.6}, "mean_basin_volumes_Å3": {"Li": 4.0, "Y": 15.9, "Se": 33.3}}, "ground_state": {"method": "r²SCAN", "program": "our DFT code", "energy_above_hull_meV_per_atom": 1, "magnetic_order": "none"}, "notes_on_the_results": {"notes": ["The remaining notes are on the crystal's structure and ground state.", "An estimate puts this formula's other structure higher. It rests on a stored DFT result in our DFT code's r²SCAN+rVV10, shifted by a fit to the scale of our DFT code's r²SCAN. Only the shift depends on a structure that a learned potential relaxed."]}, "run_times": {"this_property": ["Our DFT code, r²SCAN single point with Bader charges (10 atoms, 384 k-points): 33 s on 4 vCPUs (Intel Xeon)."]}}